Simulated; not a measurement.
{"formula": "MgNi6In8", "space_group": "R-3", "property": "electric field gradients and quadrupole couplings", "method": {"name": "r²SCAN", "program": "our DFT code", "known_error": "In our tests on 74 crystals, 83 quadrupole couplings of various elements lay typically 10% from the measured ones, and within 25% four times in five, though small ones can be far off."}, "notes": ["The gradients are for atoms at rest. Vzz is the tensor's principal value of largest size. A coupling is the size of eQVzz/h, for the isotope's tabulated quadrupole moment Q (Stone, IAEA, INDC(NDS)-0833, 2021). A site's number counts its element's sites in the structure's order.", "Spin–orbit coupling is left out, which can move the gradients at and beside In. In our tests it moved some heavy elements' by next to nothing, and Bi's in Bi₂Se₃ by over half.", "The gradient at Ni is less sure than the known error says. In our repeats of gradients over 0.3 × 10²¹ V/m² that passed our other checks, our DFT code's and VASP's sizes differed by over a quarter at 17 of 48 sites of Ni and 12 of 44 of Ir, against 4% of all others."], "caution": "Some of these results are doubtful; see the notes after them.", "values": {"sites": {"Mg": {"Vzz_1e21_V_per_m2": 2.64, "asymmetry": 0.0, "isotope": "25Mg", "quadrupole_coupling_size_MHz": 12.7, "highest_NQR_line_MHz": 3.82}, "Ni": {"Vzz_1e21_V_per_m2": 0.59, "asymmetry": 0.81, "isotope": "61Ni", "quadrupole_coupling_size_MHz": 2.32, "highest_NQR_line_MHz": 1.28}, "In1": {"Vzz_1e21_V_per_m2": 22.1, "asymmetry": 0.0, "Vzz_axis": "along c", "isotope": "115In", "quadrupole_coupling_size_MHz": 413, "highest_NQR_line_MHz": 68.8}, "In2": {"Vzz_1e21_V_per_m2": -13.1, "asymmetry": 0.21, "Vzz_axis": "towards a neighbouring Ni", "isotope": "115In", "quadrupole_coupling_size_MHz": 245, "highest_NQR_line_MHz": 40.7}}}, "structure": {"cell": {"a": 7.575, "c": 15.787}, "sites": [["Mg", "3a", 0, 0, 0], ["Ni", "18f", -0.0028, 0.3307, 0.6195], ["In", "6c", 0, 0, 0.3319], ["In", "18f", 0.0045, 0.3247, 0.1171]], "relaxed_in": "r²SCAN", "starting_structure": "a guess, made by putting other elements into a known structure and scaling its cell"}, "ground_state": {"method": "r²SCAN", "program": "our DFT code", "energy_above_hull_meV_per_atom": 0, "magnetic_order": "none"}, "notes_on_the_results": {"notes": ["By Löwdin's projections, In1's p orbital along the axis of Vzz holds 0.55 electrons, and the two across it 0.84 each on average; In2's p orbital along the axis of Vzz holds 0.91 electrons, and the two across it 0.72 each on average. These counts move charge from anions to cations, so they compare only between sites with like neighbours, and to about 0.03 electron. In our tests such counts followed large changes of a gradient, but not always those of about 10%.", "At Mg and Ni, a coarser mesh of k-points may change the gradient by up to a quarter, or by 0.04 × 10²¹ V/m² where it is small.", "Where the asymmetry is near 1, Vzz's sign and axis say little."]}, "run_times": {"this_property": ["Our DFT code, r²SCAN single point with electric field gradients, 2 runs (15 atoms): 13 s (400 k-points) and 22 s (784 k-points) on 16 vCPUs (AMD EPYC).", "Our DFT code, r²SCAN single point (15 atoms, 400 k-points): 14 s on 16 vCPUs (AMD EPYC).", "Together these used 13 vCPU-minutes."]}}